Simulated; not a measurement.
{"formula": "Cs2PbMnBr6", "space_group": "P-3m1", "property": "band gap", "method": {"name": "HSE06, without phonons or spin–orbit coupling, but for the values that name the coupling", "program": "dft", "known_error": "In our tests on 44 magnetic insulators of 3d metals, HSE06 missed the measured gap, mostly an edge of absorption, by 0.7 eV on average, and was usually too wide."}, "notes": ["Whether the gap is direct is judged in the zone of the magnetic cell, which is twice as large as the crystal's primitive cell and folds its bands.", "Excitations within a partly filled d shell can absorb light far below this gap.", "That is with the moments along c, and is only an estimate, since a magnet's band edges may be other states in the two methods.", "The remaining notes are on the crystal's structure and ground state.", "r²SCAN+U+rVV10 can choose the wrong magnetic order, or give one to a crystal that really has none."], "structure": {"cell": {"a": 7.679, "c": 7.043}, "sites": [["Cs", "2d", "1/3", "2/3", 0.2754], ["Pb", "1a", 0, 0, 0], ["Mn", "1b", 0, 0, 0.5], ["Br", "6i", 0.1682, 0.8318, 0.72]], "relaxed_in": "r²SCAN+U+rVV10 (U = 1.7 eV on Mn)", "starting_structure": "a calculated one from the Alexandria database"}, "values": {"band_gap_eV": 4.26, "gap_type": "indirect", "least_direct_gap_eV": 4.43, "band_gap_with_spin_orbit_eV": 3.61, "sizes_of_the_largest_moments_within_atomic_spheres_μB": {"Mn": 4.57}}, "ground_state": {"method": "r²SCAN+U+rVV10", "program": "dft", "energy_above_hull_meV_per_atom": 36, "band_gap_eV": 3.78, "band_gap_with_spin_orbit_eV": 3.13, "magnetic_order": "antiferromagnetic"}, "notes_on_the_results": {"notes": ["The gap with spin–orbit coupling is HSE06's, less the 0.65 eV that the coupling takes from the gap in r²SCAN+U+rVV10 on this structure.", "The remaining notes are on the crystal's structure and ground state.", "The spins lie 7.0 Å or more apart and hardly couple, so they would be paramagnetic at all but the lowest temperatures."]}, "run_times": {"this_property": ["HSE06 single point with band energies (20 atoms, 12 k-points, bands at 6 k-points, spin-polarised): 72 s on 32 vCPUs (Intel Xeon).", "PBEsol+U single point (20 atoms, 4 k-points, spin-polarised): 10 s on 4 vCPUs (Intel Xeon).", "HSE06 single point (20 atoms, 12 k-points, spin-polarised): 25 s on 32 vCPUs (Intel Xeon).", "Together these used 52 vCPU-minutes."]}}